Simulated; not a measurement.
{"formula": "MnInF5", "space_group": "C2/c", "property": "dielectric response", "method": {"name": "r²SCAN+U (U = 1.7 eV on Mn) finite displacements for the vibrations and the Born charges, by forces and Berry phases, and HSE06 perturbation theory for the electronic permittivity, at 0 K, in its magnetic order", "program": "dft", "known_error": "In our tests of this method on magnetic insulators in which HSE06 gave a value, most of them with a U, the electronic permittivity was typically 5% from the measured one (12 crystals, whose mean errors reached 10%), and the static one typically 7% (15, many measured at room temperature, whose mean errors reached 21%)."}, "notes": ["Perturbation theory here doesn't take r²SCAN with spin, so the electronic permittivity is HSE06's, on the same structure.", "The indices and the reflectance, at normal incidence, hold well below the gap and above the vibrations, and the polarisability is by Clausius and Mossotti's relation. A single permittivity is a mean over directions, and the single index and the reflectance follow from the mean electronic permittivity. The principal indices are listed lowest first, and the birefringence is their spread.", "Tensors have x along a and y in the plane of a and b, and a Born tensor is that of the atom at its site's listed position, with a row for each direction of the field. An element's sites are numbered in the structure's order.", "The listed frequencies are harmonic, at Γ and transverse, with each degenerate set given once. Stability away from Γ wasn't calculated.", "The remaining notes are on the crystal's structure and ground state.", "In our tests on five chlorides and bromides, the gap in r²SCAN with a U was up to 1.5 eV too narrow. We have tested no fluoride, whose gap may be several eV too narrow.", "r²SCAN+U can choose the wrong magnetic order, or give one to a crystal that really has none."], "caution": "Some of these results are doubtful; see the notes after them.", "structure": {"cell": {"a": 8.978, "b": 6.526, "c": 7.869, "beta": 116.07}, "sites": [["Mn", "4e", 0, 0.472, 0.25], ["In", "4a", 0, 0, 0], ["F", "4e", 0, 0.1211, 0.25], ["F", "8f", 0.0262, 0.3068, 0.9563], ["F", "8f", 0.2498, 0.4532, 0.3602]], "relaxed_in": "r²SCAN+U (U = 1.7 eV on Mn)", "starting_structure": "a calculated one from the Alexandria database"}, "values": {"static_permittivity": null, "electronic_permittivity": 2.18, "ionic_permittivity": null, "refractive_index": 1.47, "principal_refractive_indices": [1.457, 1.482, 1.485], "birefringence": 0.028, "reflectance_below_the_gap": 0.037, "electronic_polarisability_Å3_per_formula_unit": 6.96, "static_permittivity_tensor": null, "electronic_permittivity_tensor": [[2.19, 0, 0.03], [0, 2.2, 0], [0.03, 0, 2.14]], "born_charges_e": [{"site": "Mn", "mean": 2.4, "tensor": [[2.51, 0, 0.07], [0, 2.4, 0], [0.12, 0, 2.3]]}, {"site": "In", "mean": 3.18, "tensor": [[3.15, -0.17, 0.07], [-0.05, 3.23, 0.16], [0.02, 0.11, 3.15]]}, {"site": "F1", "mean": -1.17, "tensor": [[-0.85, 0, 0.4], [0, -1.19, 0], [0.4, 0, -1.48]]}, {"site": "F2", "mean": -1.12, "tensor": [[-0.78, -0.17, 0.19], [-0.11, -1.51, 0.21], [0.19, 0.26, -1.08]]}, {"site": "F3", "mean": -1.08, "tensor": [[-1.62, -0.07, -0.46], [-0.03, -0.72, -0.01], [-0.46, -0.04, -0.91]]}], "infrared_active_frequencies_cm-1": [15, 93, 102, 110, 122, 123, 128, 166, 178, 186, 191, 217, 223, 257, 291, 319, 450, 471, 496, 540, 556], "permittivity_that_each_adds": null, "other_optical_frequencies_cm-1": [46, 56, 68, 91, 124, 162, 181, 198, 207, 214, 247, 256, 273, 420, 421, 455, 558, 580], "highest_polar_longitudinal_frequency_cm-1": 636}, "ground_state": {"method": "r²SCAN+U", "program": "dft", "energy_above_hull_meV_per_atom": 39, "magnetic_order": "antiferromagnetic"}, "notes_on_the_results": {"notes": ["The static permittivity is too unsure to count as a result. A polar vibration, at 15 cm⁻¹, is too near zero to tell whether the crystal would distort, since for such a vibration a real frequency under 25 cm⁻¹ can't be told from an imaginary one. As calculated, the static permittivity would be 8.20 along b, and from 5.12 to 149 in the plane of a and c, with a mean of 54.1. The polar vibrations' mean frequency, weighted by what each adds and taken over inverse squares, is only roughly 16 cm⁻¹.", "The lowest optical vibration's kinetic energy is 54% F, 34% In and 12% Mn, and the highest one's 94% F.", "The structure's symmetry forbids piezoelectricity.", "For comparison, the crystal was relaxed again and calculated wholly in PBEsol, with a U of 3.9 eV on Mn. Its volume there is 0.7% larger. Its gap on the k-mesh is then 2.52 eV. That gives a mean electronic permittivity of 2.41 and no firm static one, with the lowest vibration at 24 cm⁻¹. That relaxation, and any run in PBEsol with phonons or Berry phases, count in this record's times, but not in its values."]}, "run_times": {"this_property": ["r²SCAN+U finite-difference Γ-point phonons with their ground state (14 atoms, 75 k-points, spin-polarised): 4.3 min on 16 vCPUs (AMD EPYC).", "r²SCAN+U single point with Berry-phase polarisation, 22 runs (14 atoms, 6×6×6 k-mesh, spin-polarised): 21 to 39 s each on 16 vCPUs (AMD EPYC), summing to 11 min.", "HSE06 single point (14 atoms, 30 k-points, spin-polarised): 28 s on 16 vCPUs (AMD EPYC).", "HSE06 DFPT permittivity and Born charges with their ground state (14 atoms, 30 k-points, further k-points of its own for the field's response, spin-polarised): 4.7 min on 32 vCPUs (AMD EPYC).", "PBEsol+U single point (14 atoms, 48 k-points, spin-polarised): 13 s on 4 vCPUs (AMD EPYC).", "PBEsol+U single point (14 atoms, 192 k-points, spin-polarised): 16 s on 16 vCPUs (AMD EPYC).", "PBEsol+U relaxation (14 atoms, 48 k-points, spin-polarised, 6 steps): 9 s on 16 vCPUs (AMD EPYC).", "PBEsol+U single point with band energies, 2 runs (14 atoms, 192 k-points, spin-polarised): 19 s (bands at 11 k-points) and 23 s (bands at 109 k-points) on 16 vCPUs (AMD EPYC).", "PBEsol+U DFPT Γ-point phonons, permittivity and Born charges with their ground state (14 atoms, 75 k-points, further k-points of its own for the field's response, spin-polarised): 1.7 min on 16 vCPUs (AMD EPYC).", "Together these used 7.5 vCPU-hours."]}}